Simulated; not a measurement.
{"formula": "CaLa2MgN", "space_group": "P4/mmm", "property": "optical response and colour of a metal", "method": {"name": "r²SCAN+rVV10", "program": "dft", "known_error": "In our tests on 21 metals, its reflectance near 633 nm missed the measured one by 4 percentage points in the median, but by 19 to 28 in copper, TiN and AuAl₂, and in an earlier test by 38 in VN."}, "notes": ["The spectrum is that of independent particles, without local fields or spin–orbit coupling. The free electrons' damping isn't calculated, but taken as 0.1 eV. The transitions between bands are smeared by 0.1 eV, and their lifetimes, which would smooth peaks and dips, are left out.", "A reflectance is a flat surface's at normal incidence, and the colour is that of its mirror reflection in daylight. They and ε are means over polarisations. The film is free-standing and has that mean ε, and the sunlight is AM1.5G. The sphere is far smaller than the wavelength, and a value for a range is a mean over photon energy. The dip is the lowest clear local minimum from 390 to 750 nm, and its place is only rough.", "r²SCAN+rVV10 misplaces the f levels of La, so the transitions from or to them are unreliable.", "The lowest plasmon is taken as the first energy at which ε₁ rises through zero with an ε₂ under 2, or under 5 if that zero is sharp. The strongest peak of energy loss can lie far higher. Over 8 eV ε₁ often grazes zero, so the plasmon can be many eV wide, and another zero could have counted. Its energy hasn't been tested against measurement."], "values": {"unscreened_plasma_energy_of_free_electrons_eV": 3.28, "least_unscreened_plasma_energy_over_polarisations_eV": 3.17, "polarisation_of_plasmon_and_onset": "none, as they are those of the mean ε", "lowest_plasmon_eV": 10.47, "interband_onset_eV": null, "reflectance_percent": {"450 nm": 48, "550 nm": 45, "633 nm": 45, "650 nm": 46}, "permittivity_at_633_nm": {"ε1": -0.19, "ε2": 12}, "dip_in_reflectance": {"wavelength_nm": 570, "reflectance_percent": 44}, "interband_ε2": {"0.5 eV": 47, "0.75 eV": 25, "1 eV": 17, "1.25 eV": 11, "1.5 eV": 11, "2 eV": 12, "3 eV": 6.7, "5 eV": 4.7}, "plasmonic_quality_−ε1/ε2_at_633_nm": 0.02, "colour_CIELAB": {"L*": 74, "a*": -2, "b*": -3, "C*": 3}, "sunlight_absorbed_by_an_opaque_piece_percent": 48, "daylight_through_a_10_nm_film_percent": 36, "width_of_hyperbolic_range_eV": 0.0, "absorption_of_a_small_sphere_in_water_um2_per_um3": {"400 to 700 nm": 27, "700 to 1350 nm": 9.9}, "mean_interband_ε2_from_800_to_2500_nm": 20}, "structure": {"cell": {"a": 5.153, "c": 5.024}, "sites": [["Ca", "1a", 0, 0, 0], ["La", "2e", 0, 0.5, 0.5], ["Mg", "1c", 0.5, 0.5, 0], ["N", "1b", 0, 0, 0.5]], "relaxed_in": "r²SCAN+rVV10", "starting_structure": "a calculated one from the Alexandria database"}, "ground_state": {"method": "r²SCAN+rVV10", "program": "dft", "energy_above_hull_meV_per_atom": 39, "magnetic_order": "none"}, "notes_on_the_results": {"notes": ["The free electrons' plasma energy is 3.28 eV (3.2 across c and 3.5 along c). The mean ε₁ first rises through zero at 1.39 eV, but with an ε₂ of 10 that is too damped to count as a plasmon. The lowest zero that is sharp, or has little loss, is the plasmon at 10.47 eV. By axis, the lowest plasmons are: none under 8 eV (a zero at 1.32 eV is too damped) across c and 7.36 eV (a zero at 1.94 eV is too damped) along c.", "Up to 8 eV, the mean ε₂ of the transitions between bands has a local peak of 15 at 1.7 eV. It is already over 1 at 0.3 eV, the lowest energy that is looked at, so no onset is given. A clear window, in which it stays under 1 just above the plasmon, is looked for only where the plasmon lies under 5 eV.", "At 633 nm, by axis, ε is −0.41 + 15i across c and 0.23 + 7.3i along c. Depending on the polarisation, it reflects 49% across c and 36% along c, a contrast of 13 points.", "Between 0.5 and 5 eV, a small sphere of it in water absorbs with its most prominent peak at 3.40 eV, where its cross-section for each volume is 60 μm² per μm³ and ε is −2.6 + 5.3i for the polarisation that absorbs most. By 5 eV that cross-section has risen further, to 80. The sphere's plasmon needs ε₁ near −3.5 and a small ε₂.", "From 3.51 eV to 4.33 eV, ε₁ is negative for one polarisation and positive for another, and that is the widest of several such stretches. But to count as hyperbolic it has to be larger in size than ε₂ in both, and no such range is 0.05 eV wide. Within that stretch it comes nearest at 3.80 eV, where ε is 1.8 + 5.0i across c and −1.6 + 4.8i along c."]}, "run_times": {"this_property": ["r²SCAN+rVV10 single point with independent-particle optics (5 atoms, 432 k-points, 92 bands, k·p interpolation between the k-points): 46 s on 4 vCPUs (AMD EPYC)."]}}